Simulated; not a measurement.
{"formula": "YWB4", "space_group": "Pbam", "property": "point defect", "of": {"defect": "B vacancy", "site": ["B", "4h", 0.214, 0.8139, 0.5]}, "method": {"name": "r²SCAN supercell at one k-point, searched from several starting structures in PBEsol, corrected for its size, and set against HSE06's band edges", "program": "VASP 6.6.1, with our DFT code for the band edges and the permittivity, and pydefect 0.10.1 for the correction", "known_error": "This sort of defect wasn't checked systematically, but donors' levels deeper than 0.1 eV were 0.4 eV from measured ones on average, and anion vacancies' 0.6 eV; formation energies were 0.5 eV off for Schottky and Frenkel pairs, nearly all in halides, and a like calculation of neutral oxygen vacancies was 0.8 eV off."}, "notes": ["The remaining notes are on the crystal's structure and ground state.", "In an intermetallic compound, boride, carbide or silicide of a transition metal, the gap in r²SCAN can be too wide as well as too narrow."], "caution": "Some of these results are doubtful; see the notes after them.", "structure": {"cell": {"a": 6.03, "b": 11.653, "c": 3.62}, "sites": [["Y", "4g", 0.1272, 0.1494, 0], ["W", "4g", 0.1297, 0.4161, 0], ["B", "4h", 0.024, 0.693, 0.5], ["B", "4h", 0.1136, 0.5472, 0.5], ["B", "4h", 0.1341, 0.9681, 0.5], ["B", "4h", 0.214, 0.8139, 0.5]], "relaxed_in": "r²SCAN", "starting_structure": "a calculated one from the Materials Project"}, "values": {"host_band_gap_eV": 0.42, "stable_charges": [1, 0], "further_charges_may_be_stable": true, "transition_levels": [{"charges": "+1/0", "above_valence_band_eV": 0.18, "below_conduction_band_eV": 0.24}], "formation_energy_with_fermi_level_at_valence_band_top_eV": {"+1": 2.03, "0": 2.21}, "formation_energy_with_fermi_level_in_mid_gap_eV": 2.21, "growth_for_these_energies": {"favours_the_defect": "most", "chemical_potentials_from_elements_at_0_K_eV": {"B": -0.77}, "in_equilibrium_with": ["solid YWB₃ from OQMD"]}, "opposite_growth": {"chemical_potentials_from_elements_at_0_K_eV": {"B": -0.29}, "in_equilibrium_with": ["solid YB₄ from the Materials Project", "solid WB₂ from our own calculations"], "adds_to_formation_energy_eV": 0.48}, "unpaired_electrons": {"+1": 0, "0": 1}, "capture_of_a_carrier": {"charge_before": 1, "captures": "electron", "zero_phonon_line_eV": 0.24, "relaxation_energy_eV": 0.1, "mean_phonon_energy_meV": 53, "huang_rhys_factor": 2.0, "classical_barrier_to_nonradiative_capture_eV": 0.05, "emission_peak_if_radiative_eV": null, "emission_width_at_300_K_eV": null}}, "ground_state": {"method": "r²SCAN", "program": "our DFT code", "energy_above_hull_meV_per_atom": 0, "magnetic_order": "none"}, "notes_on_the_results": {"notes": ["Charges from +3 to −1 were calculated, in a supercell of 96 atoms whose images lie 9.4 Å apart. There, at one mean-value k-point, away from Γ, VASP relaxed 15 defect structures with PBEsol, and then, with r²SCAN, the best at each charge that the defect held. A relaxation stops, often at its first step in the second functional, once it is predicted to gain under 4 meV more in the first or 8 meV in the second, and that gain is counted. One that runs out of steps may have up to 50 meV left. The size correction (after Kumagai and Oba) uses a static permittivity of 28 to 33 by axis, from our DFT code's perturbation theory with r²SCAN. That functional gives this crystal a direct gap of only 0.43 eV, so the permittivity is a rough one, from a coarse k-mesh that avoids the points of high symmetry. Of three sites it is on the one that is lowest at a charge of +1, by 0.49 and 0.95 eV in PBEsol. Its other charges were started only there, and on another site its levels may differ. Of the four sites that B has, only three were calculated.", "Aligned by the mean electrostatic potential, HSE06's valence-band top lies 0.19 eV below r²SCAN's, and its conduction-band bottom 0.06 eV below r²SCAN's, whose gap is 0.30 eV with the supercell's settings. These values leave out spin–orbit coupling, which hardly changes the ground state's gap. Unless it is said below, a deep level stays put while those edges move, so its depth changes by that edge's shift.", "At a charge of +1, its 3 nearest B (at first 1.82 to 1.87 Å away) move about 0.2 Å outwards. At a charge of 0, with one unpaired electron, its 3 nearest B (at first 1.82 to 1.87 Å away) move about 0.15 Å outwards.", "At a charge of +1 the defect can capture an electron from the conduction-band bottom, which frees 0.24 eV. The atoms then move, by 1.1 amu^½ Å in mass-weighted distance, and give 0.10 eV to phonons, so the emission peaks at 0.14 eV. By the forces that set off that motion, the phonons' mean energy is 53 meV, and so the Huang–Rhys factor is 2.0. That makes the band 0.17 eV wide at half its height in the cold, and 0.20 eV at 300 K. The two states' parabolas cross 0.05 eV up, which is the classical barrier to capture without light. Any error in HSE06's gap passes into these energies. Stiff modes rule the phonons' mean energy, so the Huang–Rhys factor is a lower bound. By these energies so much of what the capture frees goes to phonons that it would hardly give light, so its peak and width are only for information. In our tests in GaN, this method's emission peaks were 0.15 to 0.9 eV too low.", "These further numbers aren't settled. A state at a charge of −1 isn't counted, since a carrier is too loosely held for this method to be trusted on its energy. If it is counted, then by r²SCAN's own states, at +1, 0 and −1, (0/−1) lies 0.02 eV below the conduction-band bottom. A carrier in a wide orbital is counted from its band edge there, and moves with it from r²SCAN to HSE06. The energy of so spread an electron depends on the cell. At its one k-point, the perfect crystal's lowest empty level lies 0.27 eV above the conduction-band bottom.", "A separate search, for the crystal's doping limits, found this defect lower, with a formation energy at the valence-band top of 2.46 eV at a charge of −1, though perhaps on another site. So a stable charge or a level may be missing or wrong here.", "The level (+1/0) lies inside r²SCAN's own valence band, and would leave the gap if it moved with that edge to HSE06's."]}, "run_times": {"this_property": ["Our DFT code, r²SCAN single point (24 atoms, 32 k-points): 9 s on 4 vCPUs (AMD EPYC).", "Our DFT code, HSE06 single point with band energies, 3 runs (24 atoms, 64 k-points): from 3.4 min (bands at 6 k-points) to 3.6 min (bands at 8 k-points) on 16 vCPUs (AMD EPYC), summing to 10 min.", "Our DFT code, r²SCAN single point with band energies (24 atoms, 72 k-points, bands at 4 k-points): 16 s on 4 vCPUs (AMD EPYC).", "Our DFT code, r²SCAN DFPT permittivity and Born charges with their ground state (24 atoms, 30 k-points): 2.6 min on 16 vCPUs (AMD EPYC).", "Our DFT code, r²SCAN DFPT Γ-point phonons with their ground state (24 atoms, 30 k-points): 17 min on 16 vCPUs (AMD EPYC).", "pydefect, finite-size charge corrections, 16 runs: 2 to 8 s each on 4 vCPUs, summing to 54 s.", "Its runs, timed or not, include those on the perfect crystal, and any on an element, but not those behind its hull of competing phases."]}}